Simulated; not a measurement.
{"property": "capture of carriers at a defect's level", "host": "bixbyite In₂O₃", "formula": "In2O3", "space_group": "Ia-3", "defect": "a vacancy of In", "symbol": "v_In", "level": "(-1/-2)", "lies_on": "site 2 of In's 2 kinds (6 O at a mean 2.19 Å in the crystal)", "method": "Every value is calculated by DFT, and not measured, in our plane-wave PAW DFT code. Each is under its method's name: the screened hybrid HSE06; DD-r²SCAN, which is r²SCAN with a share of 1/ε∞ = 0.232 of unscreened exact exchange; the middle-range hybrid HISS; or plain r²SCAN, whose gap is too narrow. The cell has 160 sites, on r²SCAN's lattice, with one mean-value k-point and smooth cutoffs centred on 510 eV (HSE06 and HISS) and 540 eV (DD-r²SCAN and r²SCAN). Each charge's start came from a search of many sites, shapes and spins in r²SCAN and HSE06, on an earlier build. HSE06 relaxed those starts. To find two states that a downhill path joins, one charge's structure is then given the other charge and relaxed. Each method relaxed both states at those spins, and followed each along the line through the minima, with closed shells kept unpolarised. Lower electronic states were searched for at both minima's structures, and not at the other points. The points take a looser SCF tolerance than the default, which moved a test's energy by under 0.2 meV. Where the carrier leaves its orbital on the defect, the difference of the two curves is extended as a straight line. Levels have Kumagai and Oba's correction (Phys. Rev. B 89, 195205), and count from that method's own band edges. The ions beyond the cell are added, as a second vibration that a point charge displaces, to the relaxation energies, Huang–Rhys factors, light, barriers and cross-sections. Cross-sections follow Alkauskas, Yan and Van de Walle (Phys. Rev. B 90, 075202), on each method's anharmonic curves. All take HSE06's electron–phonon coupling with the bands within 26 meV of the edge, uncorrected for the cell's charge, and a point charge's Sommerfeld factor at HSE06's harmonic mean mass. That analysis is by our own code. There is no spin–orbit coupling, dispersion term, vibrational entropy or narrowing of the gap by vibrations.", "lab_check": {"result": "This kind missed most of the marks that were set before it was compared with measurements. Only its levels passed. The figures are HSE06's, mostly for Si, Ge and GaN, and no gate oxide or silicon nitride was checked.", "levels": "Passed in HSE06 and DD-r²SCAN, and missed in the other two. 55 of 57 were found, and missed by 0.13 eV on average (10% of the gap), and by up to 0.67. DD-r²SCAN's missed by 0.13, HISS's by 0.18 and r²SCAN's by 0.28. Differences within a host missed by 0.14 eV, which is 90% of their mean size, though those over 0.2 eV had the right sign in 93% of pairs. The only three in oxides (Ga₂O₃ and ZnO) were all about 0.4 eV too shallow (34 to 71% of their depth). HSE06's gaps of GaN and AlN are 8% too narrow, and the other hybrids' 5 to 16% too wide. Oxides' gaps may be further off.", "relaxation_energies": "Missed. 20 were too large by 0.17 eV on average (53% of the measured mean), as an offset and not a factor, and the other hybrids' were larger still. In GaN about 0.07 eV of that comes from how the measured ones are defined. Changes within a host were good to 28%, and those over 0.1 eV had the right sign in 96% of pairs. Ten phonon energies were 37% too low, largely as they leave out the ions beyond the cell.", "light": "Missed. All 16 energies were too low, by 0.45 eV on average (17%; DD-r²SCAN's missed by 12% and HISS's by 11%) and by up to 1.3 in ZnO, though changes over 0.2 eV within a host all had the right sign. Ten widths in GaN were within 11% on average, but their order was unreliable.", "cross_sections": "Missed badly. 30 of 44 got a value. The 16 that release under three times their relaxation energy were off by a median factor of 10, and by up to 10⁵. The other 14 were off by a median factor of about 6,000, and by up to 10¹⁰ or more, nearly all too low, as were all 7 at attractive centres.", "barriers": "Missed. The cross-sections' own had a value for only 11, which missed by 0.02 eV on average, or as much as their size. Of the 16 classical barriers on the curves, 8 were under 0.1 eV, and the rest were 0.12 to 2.3 eV. So a high barrier or a small cross-section here doesn't show that the real capture is slow."}, "known_error": "A random sample, of 69 levels of 25 defects, was repeated in HSE06 in a cell about twice as large, at one k-point. In gaps over 2 eV the levels moved by 0.3% of the gap on average, the relaxation energies by 1.5% of their mean and the barriers by 5% of theirs. In narrower gaps those were 1.3%, 7% and 27%, the last mostly in a few cases. Cross-sections typically moved under twofold, but at worst by over 10⁵ (in Ge). By the later, fuller set of those repeats, about one in nine distances between the minima, and one in seven Huang–Rhys factors, moved by 10% or more. Searching 26 crossings in all coordinates changed their barriers by about 20% of their mean, and lowered 5 by over 0.1 eV. In a small cell, VASP's HSE06 repeated 172 sums of the two relaxation energies to 0.3% of their mean in the wider gaps, and to 0.5% in the narrower. In one more it ended in another electronic state, and was 55% higher. A barrier that rests on an extended curve is rough. Searching 61 defects again, with three times the random moves, found a lower state at 7 of their 183 stable charges (4%).", "definitions": "Q is the mass-weighted distance along the straight line from the higher charge's minimum (x = 0) to the lower's (x = 1). A charge's relaxation energy is its energy at the other's structure above its own minimum. Its phonon energy is from the cell's curvature along Q about that minimum, and its Huang–Rhys factor counts the phonons in its relaxation. A barrier on the curves is the least classical energy at which the two states meet, with the carrier at its band's edge. Tunnelling or a crossing off the line can make a real activation energy far lower, and a repulsive centre's field adds to it. Marcus's is (released − λ)²/4λ, for the mean relaxation energy λ, where the two are within twofold. A capture is inverted if it releases more than the final charge's relaxation energy. Light's energies are vertical ones, between the level and that band's edge. They're given where they lie in the gap and both charges keep the carrier on the defect, and don't show that it glows. A width is at half height, for a Gaussian. It takes one vibration along the line for all those in the cell, and so is narrower than they would give wherever soft and stiff ones both take part. A cross-section is for direct capture by many phonons alone, into one final structure, and is the coefficient over √(3kT/m), with the density-of-states mass. It leaves out capture through excited or hydrogen-like states, other vibrations, Auger capture and light, so a real one can be far larger. The carrier is taken to be in its band, though many oxides trap holes by themselves. A host's atom between the sites, with an empty site beside it, has sometimes just swung aside by about 1 Å, with its bonds whole. A small v is a vacancy.", "notes_with_values_in_HSE06_unless_they_name_another_method": ["In this host HSE06 traps a hole with no defect, about 0.12 eV from its band's edge. So a defect binds one only by as much as its level is deeper than that.", "Some of these results are doubtful; see the notes after them."], "band_gap_eV": {"HSE06": 2.6, "DD-r²SCAN": 3.52, "HISS": 3.55, "r²SCAN": 1.67}, "level_above_valence_band_eV": {"HSE06": 0.09, "DD-r²SCAN": 0.1, "HISS": 2.7, "r²SCAN": 0.45}, "distance_between_the_minima_u½Å": {"HSE06": 2.25, "DD-r²SCAN": 2.3, "HISS": 6.45, "r²SCAN": 1.25}, "longest_move_of_an_atom_Å": {"HSE06": 0.08, "DD-r²SCAN": 0.09, "HISS": 0.9, "r²SCAN": 0.06}, "part_of_each_relaxation_energy_from_ions_beyond_the_cell_eV": 0.22, "states": [{"charge": -1, "net_spin_μB": 0, "structure_in_HSE06": "A 6-fold site of In is empty.", "relaxation_energy_eV": {"HSE06": 0.48, "DD-r²SCAN": 0.51, "HISS": 3.55, "r²SCAN": 0.34}, "phonon_energy_meV": {"HSE06": 21, "DD-r²SCAN": 22, "HISS": 106, "r²SCAN": 25}, "Huang_Rhys_factor": {"HSE06": 15.0, "DD-r²SCAN": 16.0, "HISS": 35.0, "r²SCAN": 7.8}}, {"charge": -2, "net_spin_μB": 1, "structure_in_HSE06": "A 6-fold site of In is empty.", "relaxation_is_a_rough_one_from_an_extended_curve_in": "HISS", "relaxation_energy_eV": {"HSE06": 0.58, "DD-r²SCAN": 0.73, "HISS": 3.88, "r²SCAN": 0.31}, "phonon_energy_meV": {"HSE06": 29, "DD-r²SCAN": 30, "HISS": 40, "r²SCAN": 27}, "Huang_Rhys_factor": {"HSE06": 16.0, "DD-r²SCAN": 20.0, "HISS": 95.0, "r²SCAN": 6.6}}], "electron_capture": {"reaction": "v_In(-1) + e⁻ → v_In(-2)", "centre": "repulsive", "energy_released_eV": {"HSE06": 2.51, "DD-r²SCAN": 3.42, "HISS": 0.85, "r²SCAN": 1.22}, "barrier_on_the_curves_eV": {"HSE06": "not found, as the level stops moving", "DD-r²SCAN": "not found, as the level stops moving"}, "Marcus's_barrier_eV": {"HSE06": 1.86, "DD-r²SCAN": "over 2.5", "HISS": 0.55, "r²SCAN": 0.62}, "emitted_light_eV": {"HSE06": 1.93, "DD-r²SCAN": 2.69, "r²SCAN": 0.91}, "its_width_at_0_K_eV": {"r²SCAN": 0.31}, "absorbed_light_that_frees_the_carrier_eV": {"r²SCAN": 1.56}, "no_cross_section": "No usable electron–phonon coupling was obtained."}, "hole_capture": {"reaction": "v_In(-2) + h⁺ → v_In(-1)", "centre": "attractive", "energy_released_eV": {"HSE06": 0.09, "DD-r²SCAN": 0.1, "HISS": 2.7, "r²SCAN": 0.45}, "barrier_rests_on_an_extended_curve_in": "r²SCAN", "barrier_on_the_curves_eV": {"r²SCAN": 0.01}, "Marcus's_barrier_eV": {"HSE06": 0.09, "DD-r²SCAN": 0.11, "HISS": 0.07, "r²SCAN": 0.01}, "emitted_light_eV": {"r²SCAN": 0.11}, "absorbed_light_that_frees_the_carrier_eV": {"HSE06": 0.67, "DD-r²SCAN": 0.82, "r²SCAN": 0.76}, "no_cross_section": "No usable electron–phonon coupling was obtained."}, "agreement_between_methods": {"the_level_lies": {"in the gap's lower half": "HSE06, DD-r²SCAN and r²SCAN", "in the gap's upper half": "HISS"}, "the_lower_barrier_on_the_curves_is": {"the hole's": "HISS and r²SCAN"}, "the_electron's_capture_is": {"inverted": "HSE06, DD-r²SCAN and r²SCAN", "not inverted": "HISS"}, "the_hole's_capture_is": {"not inverted": "HSE06, DD-r²SCAN and HISS", "inverted": "r²SCAN"}, "range_of_λ_among_the_hybrids_as_percent_of_its_mean": 197}, "atoms_in_HSE06": {"orbital_that_takes_the_carrier": "By Löwdin's projections at x = 0.5 and one k-point, which can make like atoms differ, it has 25% on O2 (mostly p), 14% on O1 (mostly p), 9% on O4 (mostly p) and 8% on O3 (mostly p), and 9% on the half of the atoms that is furthest from the defect.", "bonds_and_near_distances_that_change_most_Å_from_-1_to_-2": ["In1–O2 2.182 → 2.277", "O1–O3 3.001 → 3.089", "O4–O3 4.111 → 4.199", "In4–O2 2.149 → 2.231", "O5–O3 3.076 → 3.156", "In3–O2 2.128 → 2.199", "O1–In5 2.154 → 2.096", "In2–O3 2.152 → 2.100", "O7–In6 2.207 → 2.156"], "shortest_distances_between_a_vacancy's_neighbours_Å": ["O–O 3.01 → 3.04 (2.81 in the perfect crystal)", "O–O 3.00 → 3.09 (2.81 in the perfect crystal)", "O–O 3.07 → 3.05 (2.96 in the perfect crystal)", "O–O 3.09 → 3.13 (2.81 in the perfect crystal)", "O–O 3.08 → 3.16 (2.81 in the perfect crystal)", "O–O 3.11 → 3.14 (2.83 in the perfect crystal)"], "columns": "atom | place at x = 0, in Å from the defect's middle | move to x = 1, in Å | moments at x = 0 and 1, in μB | Bader charges likewise", "nearest_atoms": ["O1 | -1.00 1.16 -1.61 | -0.01 0.00 -0.03 | 0.00 0.04 | -1.06 -1.25", "O2 | 1.01 -1.17 -1.62 | -0.01 0.02 -0.01 | 0.00 0.82 | -1.07 -0.77", "O3 | -1.58 1.31 1.33 | -0.03 0.04 0.05 | 0.00 0.00 | -1.16 -1.30", "O4 | 1.58 -1.32 1.34 | 0.02 -0.04 0.01 | 0.00 0.00 | -1.18 -1.30", "O5 | -1.48 -1.74 0.94 | -0.01 -0.03 0.01 | 0.00 0.00 | -1.22 -1.29", "O6 | 1.48 1.75 0.94 | 0.02 0.00 0.01 | 0.00 0.00 | -1.24 -1.29", "In1 | 2.17 -2.49 -0.33 | 0.04 -0.03 0.06 | 0.00 0.01 | 1.98 1.97", "In2 | 0.00 2.50 2.18 | -0.01 -0.03 -0.02 | 0.00 0.00 | 1.99 1.98", "In3 | -0.02 -2.53 -2.89 | -0.03 -0.04 -0.04 | 0.00 0.01 | 1.97 1.97", "In4 | 2.53 -0.33 -2.88 | 0.06 0.04 -0.05 | 0.00 0.01 | 1.97 1.97", "In5 | -2.53 0.33 -2.88 | 0.02 0.02 0.02 | 0.00 0.00 | 1.97 1.96", "O7 | -3.67 1.18 3.17 | -0.03 -0.01 0.02 | 0.00 0.00 | -1.28 -1.31", "In6 | -5.07 -0.01 4.39 | 0.01 0.00 -0.01 | 0.00 0.00 | 1.97 1.96"]}, "curves_in_HSE06": {"columns": "x | Q in u½Å | the cell's energy in eV above its own minimum, of v_In(-1) | of v_In(-2). Brackets mark a point that the curve leaves out, as one charge's electrons are changing their state there or before it, and a dash one that wasn't obtained.", "points": ["-2.56 | -5.77 | 2.623 | –", "-2.00 | -4.50 | 1.448 | (2.170)", "-1.40 | -3.16 | 0.641 | (1.164)", "-0.71 | -1.61 | 0.152 | (0.554)", "0.00 | 0.00 | 0.000 | (0.355)", "0.25 | 0.56 | 0.017 | 0.243", "0.50 | 1.13 | 0.067 | 0.118", "0.75 | 1.69 | 0.148 | 0.031", "1.00 | 2.25 | 0.259 | 0.000", "1.54 | 3.46 | 0.598 | 0.148", "2.08 | 4.68 | 1.098 | 0.602", "2.64 | 5.95 | (1.826) | 1.399", "3.23 | 7.28 | (2.862) | 2.599"]}, "host_crystal": {"primitive_cell_Å": ["5.0785 5.0785 5.0785", "5.0785 -5.0785 -5.0785", "-5.0785 5.0785 -5.0785"], "supercell_matrix": [[-1, 1, 0], [-1, -1, -2], [-1, -2, -1]], "nearest_image_Å": 14.4, "means_over_directions_in_r²SCAN": {"optical_permittivity": 4.31, "static_permittivity": 10.5, "mean_longitudinal_optical_phonon_meV": 70}, "masses_of_one_band_and_valley_in_HSE06": {"electron": {"density_of_states": 0.22, "harmonic_mean": 0.22}, "hole": {"density_of_states": 5.0, "harmonic_mean": 4.4}}}, "notes_on_the_results": {"notes_with_values_in_HSE06_unless_they_name_another_method": ["This v_In(-1) lies 2.25 eV above the lowest that was found at that charge, and so is metastable. The level between the two charges' lowest states is at 2.34 eV from the valence band's edge.", "v_In(-1) is never the lowest charge (a negative U), by at least 0.05 eV: 0 and -3 are equal at 2.08 eV from the valence band's edge, though their lowest states and its own aren't all on one kind of site.", "At its own structure v_In(-1) has a lower electronic state than the one whose values are given: by 0.90 eV in HSE06 (net spin 2 μB), 1.33 eV in DD-r²SCAN (net spin 2 μB) and 0.39 eV in r²SCAN (net spin 2 μB).", "At the other charge's structure v_In(-1) has a lower electronic state than the one whose values are given: by 1.02 eV in HSE06 (net spin 2 μB), 1.45 eV in DD-r²SCAN (net spin 2 μB), 1.74 eV in HISS (net spin 2 μB) and 0.36 eV in r²SCAN (net spin 2 μB).", "v_In(-2) is never the lowest charge (a negative U), by at least 0.31 eV: 0 and -3 are equal at 2.08 eV from the valence band's edge, though their lowest states and its own aren't all on one kind of site.", "In HSE06 and DD-r²SCAN the level stops moving along the line before it reaches the conduction band. An excited state, which an extended curve may follow, or other motions could still take it there, so this doesn't show that electrons are captured slowly.", "In HSE06 and DD-r²SCAN the curves leave out one or more points at or between the minima, from where the energy or slope breaks from their trend, so barriers beyond that are less sure.", "In HISS an atom ended over 0.25 Å from its start, so the values are for another structure than HSE06's.", "In HISS an atom moves by over 0.6 Å, so one straight vibration describes the change only roughly.", "In r²SCAN v_In(-1) has a partly filled level, so its values are less sure.", "With no defect, this host traps two holes in HSE06 as an O–O bond, and this level is little deeper than that, if at all. "]}, "run_times": ["HSE06 relaxation and search for lower electronic states in our DFT code, 3 runs (159 atoms): 21 to 123 s each on one H200.", "HSE06 relaxation and search for lower electronic states in our DFT code (159 atoms): 33 s on one H100.", "HSE06 in our DFT code: both charges' relaxations, the points of both curves, and the searches for lower electronic states (159 atoms): 369 s on one H200.", "HSE06 relaxation of the perfect supercell, and band edges in the primitive cell, in our DFT code (160 atoms): 18 s on one H200.", "HSE06 electron–phonon couplings with the band edges in our DFT code (159 atoms): 117 s on one H200.", "DD-r²SCAN in our DFT code: both charges' relaxations, the points of both curves, and the searches for lower electronic states (159 atoms): 544 s on one H200.", "DD-r²SCAN relaxation of the perfect supercell, and band edges in the primitive cell, in our DFT code (160 atoms): 17 s on one H100.", "HISS in our DFT code: both charges' relaxations, the points of both curves, and the searches for lower electronic states (159 atoms): 436 s on one H200.", "HISS relaxation of the perfect supercell, and band edges in the primitive cell, in our DFT code (160 atoms): 38 s on one H200.", "r²SCAN in our DFT code: both charges' relaxations, the points of both curves, and the searches for lower electronic states (159 atoms): 1,334 s on 32 vCPUs (AMD EPYC).", "r²SCAN relaxation of the perfect supercell, and band edges in the primitive cell, in our DFT code (160 atoms): 28 s on 32 vCPUs (AMD EPYC)."]}